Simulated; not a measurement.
{"formula": "LiGaBr4", "space_group": "P2_1/c", "property": "Seebeck coefficient against doping and temperature", "of": {"carriers": "holes"}, "method": {"name": "Boltzmann equation at a constant relaxation time, on HSE06's bands with spin–orbit coupling, as our own script fitted them to its levels and r²SCAN's", "program": "The DFT code and BoltzTraP2 26.3.1", "known_error": "In our only tests with gaps over 1 eV in r²SCAN, on three oxides and TiCoSb, whose gaps reach 2.2 eV, it fell short of all 14 measured coefficients, typically by a third. Our checks add no k-points between the lines that a note describes, so a value can occasionally be off by several times what they show, above all where many bands cross near an edge, as in a supercell."}, "notes": ["Each mass is that of one parabolic band with as many holes and the same conductivity or Seebeck coefficient.", "The values without an axis are for grains of all orientations side by side. In so low a symmetry the axes are the conductivity's principal ones, which are found anew at each doping and temperature.", "While one sign of carrier conducts, the coefficient depends on how the relaxation time changes with energy, and not on its length. The second set of values has scattering in proportion to the density of states, which in doped crystals missed measurements by more, nearly always falling short, and sometimes had the wrong sign.", "The highest power factor is sought among the dopings of 10¹⁷ to 10²¹ per cm³ that give the coefficient the carriers' own sign, and leave the Fermi level within 0.5 eV of the gap.", "Doping only moves the Fermi level in the static crystal's bands, which is crude at 10²¹ per cm³. Phonon drag and polarons are left out, and whether the crystal can be so doped or so heated isn't calculated.", "The remaining notes are on the crystal's structure and ground state.", "The gap of a halide in r²SCAN+rVV10 is typically 25 to 35% too narrow, by our tests."], "structure": {"cell": {"a": 7.38, "b": 6.736, "c": 13.48, "beta": 92.85}, "sites": [["Li", "4e", 0.1482, 0.0088, 0.3733], ["Ga", "4e", 0.2984, 0.1772, 0.5998], ["Br", "4e", 0.0632, 0.1745, 0.187], ["Br", "4e", 0.1892, 0.6474, 0.067], ["Br", "4e", 0.3122, 0.1726, 0.945], ["Br", "4e", 0.4315, 0.6867, 0.8052]], "relaxed_in": "r²SCAN+rVV10", "starting_structure": "a calculated one from the Materials Project"}, "values": {"net_doping_per_cm3": [1e+18, 1e+19, 1e+20, 1e+21], "seebeck_coefficient_microvolt_per_K": {"300 K": [612, 415, 232, 87], "600 K": [715, 517, 321, 137], "900 K": [758, 560, 362, 168]}, "seebeck_coefficient_with_scattering_by_density_of_states_microvolt_per_K": {"300 K": [518, 322, 145, 43], "600 K": [639, 441, 248, 82], "900 K": [698, 500, 303, 117]}, "seebeck_coefficient_by_axis_microvolt_per_K": {"best conducting": {"300 K": [613, 417, 234, 93], "600 K": [719, 521, 325, 140], "900 K": [758, 560, 362, 166]}, "second": {"300 K": [616, 420, 237, 73], "600 K": [711, 513, 316, 131], "900 K": [758, 560, 362, 170]}, "third": {"300 K": [596, 398, 213, 97], "600 K": [710, 512, 318, 141], "900 K": [758, 559, 362, null]}}, "conductivity_over_relaxation_time_1e18_per_ohm_m_s": {"300 K": [0.0099, 0.098, 0.91, 7.1], "600 K": [0.007, 0.07, 0.69, 5.8], "900 K": [0.0052, 0.052, 0.51, 4.4]}, "conductivity_over_relaxation_time_by_axis_1e18_per_ohm_m_s": {"best conducting": {"300 K": [0.015, 0.15, 1.4, 12], "600 K": [0.011, 0.11, 1.1, 9.5], "900 K": [0.0084, 0.084, 0.83, 7.2]}, "second": {"300 K": [0.0099, 0.098, 0.92, 7.4], "600 K": [0.007, 0.07, 0.69, 5.6], "900 K": [0.0051, 0.051, 0.5, 4.3]}, "third": {"300 K": [0.0042, 0.042, 0.38, 2.5], "600 K": [0.0028, 0.027, 0.27, 2.2], "900 K": [0.002, 0.02, 0.2, null]}}, "fermi_level_below_the_valence_band_top_eV": {"300 K": [-0.12, -0.06, 0.01, 0.11], "600 K": [-0.31, -0.19, -0.06, 0.08], "900 K": [-0.52, -0.34, -0.16, 0.04]}, "conductivity_mass_in_electron_masses": {"300 K": [2.9, 2.9, 3.1, 3.9], "600 K": [4.0, 4.0, 4.1, 4.9], "900 K": [5.5, 5.5, 5.5, 6.4]}, "seebeck_mass_in_electron_masses": {"300 K": [2.5, 2.5, 2.7, 3.0], "600 K": [2.8, 2.8, 2.8, 2.7], "900 K": [2.6, 2.6, 2.6, 2.4]}, "highest_power_factor_over_relaxation_time_1e10_W_per_m_K2_s": {"300 K": 6.4, "600 K": 12, "900 K": 13}, "doping_at_that_power_factor_per_cm3": {"300 K": 4e+20, "600 K": 6e+20, "900 K": 8e+20}, "seebeck_coefficient_at_that_power_factor_microvolt_per_K": {"300 K": 135, "600 K": 175, "900 K": 190}, "gap_of_these_bands_eV": 4.55}, "ground_state": {"method": "r²SCAN+rVV10", "program": "dft", "energy_above_hull_meV_per_atom": 0, "magnetic_order": "none"}, "notes_on_the_results": {"notes": ["The bands are r²SCAN's, corrected by a fit to HSE06's own levels at 35 k-points. Near the edges the fit misses a point that is left out of it by about 2 meV, on average.", "The bands have a gap of 4.55 eV, against a gap of 3.87 eV in r²SCAN with spin–orbit coupling.", "The sums count the calculated bands' states within 1.2 eV of the band edges, with BoltzTraP2's limit on the Fermi function's argument (fd._FD_XMAX) set to 60. For the second set, our script finds the mean squared velocity at each energy in bins of 0.005 meV, on up to eight randomly shifted k-meshes.", "BoltzTraP2 interpolated the bands from 328 k-points that symmetry leaves distinct, and misses further points near the edges by about 2 meV. The crystal's lattice planes lie up to 13.5 Å apart, so each k-point near a band edge was put on a line of 16 across the zone, at right angles to those planes. As a check, the sums were repeated with lines of half as many, and with a Fourier series that is smoother from one line to the next, each time with other random shifts. That changes the given tables of Seebeck coefficients and conductivities by 5% or less, with a coefficient's size taken as at least 86 μV/K and at most 500. Any that it changes by over 5%, or doesn't give, is null, as is an axis's coefficient wherever its conductivity is. So is any mass or power factor that rests on one, or itself changes by over 10%, or whose best doping isn't settled."]}, "run_times": {"this_property": ["r²SCAN single point (24 atoms, 18 k-points): 14 s on 4 vCPUs (AMD EPYC).", "r²SCAN single point (24 atoms, 60 k-points): 12 s on 16 vCPUs (AMD EPYC).", "r²SCAN single point with band energies, 4 runs (24 atoms, 18 k-points): from 7 s (bands at 10 k-points) to 17 s (bands at 66 k-points) on 16 vCPUs (AMD EPYC), summing to 42 s.", "r²SCAN+SOC single point with band energies, 4 runs (24 atoms, 18 k-points): from 12 s (bands at 5 k-points) to 39 s (bands at 18 k-points) on 16 vCPUs, summing to 2.0 min.", "Gaussian-process model of a hybrid's correction to the bands, 3 runs: 1 to 2 s each on 4 vCPUs (AMD EPYC), summing to 5 s.", "HSE06+SOC single point with band energies, 4 runs (24 atoms, 8 k-points, light settings): from 2.0 min to 4.5 min (both of those: bands at 9 k-points) on 32 vCPUs (Intel Xeon), summing to 13 min.", "r²SCAN+SOC single point with band energies, 4 runs (24 atoms, 18 k-points): from 2.3 min (bands at 68 k-points) to 7.2 min (bands at 69 k-points) on 16 vCPUs (Intel Xeon), summing to 16 min.", "BoltzTraP2, band interpolation and Boltzmann transport, 3 runs (24 atoms, 24 bands): from 23 s (166 irreducible k-points) to 34 s (328 irreducible k-points) on 4 vCPUs (AMD EPYC), summing to 90 s.", "Together these used 12 vCPU-hours."]}}